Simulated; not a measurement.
{"step": "SiCl3CH3* → CH3* + SiCl3*", "face": "Ti₅Si₃(0001)", "about": "Part of a network of reactions for the thermal atomic layer deposition of Ti5Si3 on itself. The slab was cut from the crystal at rev-vdW-DF2's lattice (a = 7.444, c = 5.105 Å), and is 7.7 Å thick, with its lowest 53% of atoms held and Si and Ti outermost. In rev-vdW-DF2 it had the lowest surface energy of 13 endings of 3 low-index faces that aren't polar, each in its smallest cell, at chemical potentials midway between those of the film's equilibria with its two neighbouring solids. It's a magnet in rev-vdW-DF2, with up to 0.3 μB on an atom, and the learned potentials that proposed its structures take no spin. In rev-vdW-DF2's tests of this slab with Cl, CO and an adatom, a finer k-mesh than the energies' moved an energy of adsorption by up to 0.005 eV (0.2%), and more held layers by 0.08 eV (3.8%), where the percentages are of those energies' mean size. The moments lie in the slab's held underside, and the calculated crystal has none. They vary by a few μB a cell with the method and the k-mesh, at little cost in energy. r²SCAN+rVV10 would make the clean slab a stronger magnet, and 10 meV an atom lower than without spin, but that state isn't used.", "method": "Plane-wave PAW DFT in our DFT code. rev-vdW-DF2 made the structures and vibrations, from starts that learned potentials proposed, and r²SCAN+rVV10, optB88-vdW and RPBE are single points on those structures. optB88-vdW is close kin to rev-vdW-DF2, so their agreement shows little, and RPBE has no dispersion, so it binds large fragments too weakly. A star marks what is adsorbed. Each fragment is alone in its cell on a clean face, where a film that grows is crowded and rough. Energies are electronic, with no zero-point energy unless they say so. The slab is Ti54Si36, with its lowest 48 atoms held, in a cell of 1.44 nm² by 27.5 Å, with a dipole correction. Its k-mesh is 2×2 shifted for structures and 3×3 shifted for energies, which are extrapolated from a Gaussian smearing of 0.2 eV. Each energy had a search for lower electronic states. rev-vdW-DF2's also tested for a magnet, and the other methods have spin only where it found one. Wavenumbers are with the slab held still, so by the reduced mass the stretch of a bond to one of its atoms is too low, by up to about half where that atom is much the lighter. Reactants and products are each at their lowest found, and apart, from runs that aren't among those timed here. For a metal complex that any cycle doses, a whole silane, H2, O2, O3 and N2O, that is only among the forms in which it lands from the gas. Free molecules and solids were relaxed in rev-vdW-DF2 too, in cells and meshes of their own, and each method has one cutoff for them and the slab. Atoms count as bonded within 1.22 times the sum of their covalent radii plus 0.1 Å, and hollows of different stacking aren't told apart.", "search": "The learned potential PET-MAD began 36 scans and 80 guesses with the bonds half made, and refined the lowest. Another learned potential climbed from 32 copies of the lowest tops. DFT tried 3 of the lowest paths, and a lower one may exist. Moves between sites and conformers are taken to be faster than the step. One calculator jumped between all these structures, which is the likely cause of any warning on its trajectory's energy.", "known_errors": ["Against 15 barriers of small molecules on Ru, Rh, Ir and NiAl, derived from measurements (three are those of functionals that match molecular beams, one of them RPBE), the mean absolute error was 0.41 eV (46% of the mean size) in rev-vdW-DF2, 0.50 (55%) in r²SCAN+rVV10, 0.35 (39%) in optB88-vdW and 0.16 (18%) in RPBE. On average rev-vdW-DF2 put the 7 from the gas 0.56 eV (77%) too low, the 5 splittings on the surface 0.29 eV (31%) too low and the 3 recombinations 0.28 eV (22%) too high. In rev-vdW-DF2, 29 differences between them of over 0.2 eV (0.87 on average) were 58% off, and 86% had the right sign. So rev-vdW-DF2 missed our pass mark (0.2 eV and 25%, with differences under 50% off and 85% right in sign). RPBE met it. Trends between faces are barely tested. No measured case had a halogen, a precursor or a large ligand, or was on Mo or a silicide.", "A random 162 steps were searched again on PET-MAD alone, about three times as hard and from another seed. In rev-vdW-DF2 its top was over 0.1 eV lower (about 14% of a typical barrier) in 24, and that much higher in 11. Only 10 of the lower ones were converged saddles that lead to the products, and those were at most 0.5 eV lower.", "As a test of the program alone, VASP made r²SCAN+rVV10 single points on the same structures for 1099 steps of smaller fragments without spin. Its barriers differed from our DFT code's by a mean 0.004 eV (0.6% of their mean size), and by at most 0.03."], "outcome": "On the lowest proposed path DFT couldn't converge this step's saddle, so the barrier is only an estimate, which may be too high or too low. The top is no stationary point: DFT relaxed it with its reacting coordinates held where PET-MAD's path was highest, and with springs on any other bond within the adsorbate that was about to part. ", "reaction_energy_eV": {"rev-vdW-DF2": -2.47, "r²SCAN+rVV10": -2.5, "optB88-vdW": -2.32, "RPBE": -1.95, "range": "0.55 eV, 24% of their mean size (0.18 eV without RPBE)", "signs": "agree"}, "in_rev-vdW-DF2": {"apart": {"SiCl3CH3*": "Cl to 1 Ti (×3)", "CH3*": "C to 3 Ti", "SiCl3*": "Cl to 1 Ti (×3); Si to 3 Ti"}, "at_the_top": {"bonds_to_the_slab_Å": {"C1–Ti(s)": [2.21], "Si5–Ti(s)": [2.77, 2.78, 2.8], "Cl6–Ti(s)": [2.46], "Cl7–Ti(s)": [2.46]}, "own_bonds_Å": {"C1–H2": 1.1, "C1–H3": 1.1, "C1–H4": 1.11, "Si5–Cl6": 2.27, "Si5–Cl7": 2.28, "Si5–Cl8": 2.11}, "bader_charge_e": -1.24, "bader_charges_e": {"C1": -0.46, "H2": 0.02, "H3": 0.02, "H4": -0.02, "Si5": 1.26, "Cl6": -0.68, "Cl7": -0.68, "Cl8": -0.7}, "work_function_eV": {"clean": 4.54, "with_it": 4.88}, "d_band_centre_of_the_bonded_atoms_when_clean_eV": 0.95, "moment_of_the_cell_μB": {"clean": 2.07, "with_it": 1.01}, "largest_move_of_a_slab_atom_Å": 0.42, "wavenumbers_cm-1": "240i 72i 71 75 80 87 135 163 169 194 224 240 286 323 358 445 476 547 1085 1314 1364 2854 3003 3062", "structure_Å": "C1 0.00 0.00 2.32; H2 0.31 -0.82 2.97; H3 -0.49 0.79 2.90; H4 0.92 0.43 1.87; Si5 -2.40 -1.31 2.09; Cl6 -2.60 -3.56 2.36; Cl7 -4.48 -0.41 2.33; Cl8 -2.09 -1.09 4.16; Ti(s) -0.62 -0.31 0.22; Ti(s) -2.28 -3.12 -0.04; Ti(s) -3.89 -0.33 -0.05"}}, "notes": ["SiCl3CH3* is taken as it lands from the gas, with no full bond from its Si to the slab. A form with one may be much lower, and may be the one in which it lands on another face.", "In RPBE the reactant lies above the free molecule at this structure, so that method's rates here mean little."], "doubts": ["Some of these results are doubtful; see the notes after them."], "notes_on_the_results": {"doubts": ["SiCl3CH3* has no spin in r²SCAN+rVV10, which would make the slab a stronger magnet. Its energy includes rev-vdW-DF2's change with spin less the clean slab's, of -0.02 eV.", "SiCl3CH3* had the program's warning on its electronic state: unconfirmed state.", "CH3* has no spin in r²SCAN+rVV10, which would make the slab a stronger magnet. Its energy includes rev-vdW-DF2's change with spin less the clean slab's, of -0.03 eV.", "CH3* had the program's warning on its electronic state: unconfirmed state.", "SiCl3* has no spin in r²SCAN+rVV10, which would make the slab a stronger magnet. Its energy includes rev-vdW-DF2's change with spin less the clean slab's, of -0.01 eV.", "SiCl3* had the program's warning on its electronic state: unconfirmed state.", "The top has no spin in r²SCAN+rVV10, which would make the slab a stronger magnet. Its energy includes rev-vdW-DF2's change with spin less the clean slab's, of -0.01 eV.", "The top had the program's warning on its electronic state: unconfirmed state."]}, "run_times": ["a search for a fragment's poses with the learned potential PET-MAD (98 atoms): 1,056 s on 16 vCPUs (Intel Xeon).", "a search for a step's saddles with the learned potential PET-MAD (98 atoms): 4,246 s on 16 vCPUs (AMD EPYC).", "rev-vdW-DF2 search for a saddle and its ends in our DFT code, with the learned potential PET-MAD choosing the steps (98 atoms): 18,773 s on 16 vCPUs (AMD EPYC).", "rev-vdW-DF2 relaxation of a slab in our DFT code (90 atoms): 360 s on 16 vCPUs (AMD EPYC).", "rev-vdW-DF2 single point on a slab in our DFT code, with a search for lower electronic states, 5 runs (90 to 98 atoms): 62 to 3,225 s each on 16 vCPUs (AMD EPYC).", "r²SCAN+rVV10 single point on a slab in our DFT code, with a search for lower electronic states, 2 runs (90 to 98 atoms): 168 to 275 s each on 16 vCPUs (AMD EPYC).", "optB88-vdW single point on a slab in our DFT code, with a search for lower electronic states, 2 runs (90 to 98 atoms): 1,434 to 2,312 s each on 16 vCPUs (AMD EPYC, Intel Xeon).", "RPBE single point on a slab in our DFT code, with a search for lower electronic states, 2 runs (90 to 98 atoms): 973 to 1,343 s each on 16 vCPUs (AMD EPYC, Intel Xeon).", "searches for saddles and their ends with a learned potential, and not DFT (98 atoms): 29 s on one shared H100.", "rev-vdW-DF2 force constants of an adsorbate by finite differences in our DFT code, 2 runs (98 atoms): 917 to 1,211 s each on 16 vCPUs (AMD EPYC)."]}